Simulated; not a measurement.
{"material": "amorphous SiO₂/largely crystalline HfO₂ with an oxide layer of 75% Y and 25% Tl", "family": "dipole layers between amorphous silica and largely crystalline hafnia", "design": {"dopant": "Tl", "codopant": "Y", "share": 75}, "added_cations_1e14_per_cm2": {"Tl": 1.81, "Y": 5.44}, "method": "Learned potentials made this structure. NEP89 quenched the two films, and PET-MAD relaxed them, and then, with every mass set to 25 u, melted the middle of the stack at 5000 K, held it at 3200 K for 4.5 ps, cooled it to 1400 K in 9 ps and then to 100 K, and relaxed it. r²SCAN at 500 eV (PAW, Γ point, dipole correction) then relaxed it for up to 12 steps, towards 0.12 eV/Å. Atoms tagged 0 stayed where the potentials put them, and those tagged 2 moved as one body. The undoped stacks' and crystalline oxides' values were calculated beforehand in the DFT code, with the same PAW files. A threshold shift is the vacuum step of a blank, which is the same stack with a layer of HfO₂, less this stack's.", "check_against_measurements": "This method missed its check: for six elements, differences between mean shifts were 0.32 V off, where 0.25 was allowed and predicting no change gives 0.44. That supports a large change's direction, and not its size. The other quantities are unchecked. No measured shift was compared for Tl. Measured with Y alone, in other stacks: −0.14 V for 0.1 nm of its oxide, and −0.22 V for 0.7 nm (Zheng et al., IEEE Transactions on Electron Devices, 2022).", "limits": "There is no silicon channel, gate metal or fixed charge, and the layer was put at the interface by hand. The potentials have no explicit long-range electrostatics. PET-MAD's energies favour large dipoles more than r²SCAN's do, so it probably exaggerates differences between layers. The slab's free faces can set its gap. The melt's height is fixed by an assumed volume for each oxide, which the added thickness mostly repeats.", "note": "This is one small glass. Its step scatters from glass to glass by 0.6 to 1.2 V, depending on the layer, so only the mean of many is a prediction. A state's shares are as the DFT code divides it among the atoms, and another division would give other shares.", "zero_of_the_shifts": "The blank only adds HfO₂ to HfO₂, which should shift nothing, yet its vacuum step lies 0.26 ± 0.05 V from that of the stack with no layer, for an unknown cause. So the zero of these shifts is unsure by about that much, and those from the blank were mostly more negative than the measured ones.", "threshold_shift_of_all_cells_V": {"mean": -0.614, "standard_error": 0.071, "cells": 126, "mean_from_the_stack_with_no_layer": -0.345}, "r2SCAN": {"vacuum_step_hafnia_less_silica_eV": -1.103, "slab_gap_eV": 3.924, "highest_filled_state_shares": {"Si": 0.01, "O": 0.67, "Hf": 0.03, "Y": 0.02, "Tl": 0.27}, "lowest_empty_state_shares": {"Si": 0.0, "O": 0.4, "Hf": 0.59, "Y": 0.01, "Tl": 0.0}, "threshold_shift_V": -0.918, "largest_force_left_eV_per_angstrom": 0.117, "dopants": {"Tl": {"effective_coordination_number": 4.81, "oxygen_bond_angstrom": 2.768, "share_of_its_oxygens_on_Si": 0.58, "share_of_its_oxygens_on_Hf": 0.5}, "Y": {"effective_coordination_number": 4.91, "oxygen_bond_angstrom": 2.235, "share_of_its_oxygens_on_Si": 0.56, "share_of_its_oxygens_on_Hf": 0.66}}, "Si_O_Si_bridges": 40, "oxygens_on_one_Si": 16, "O_O_bonds": 0}, "structure_from_the_learned_potentials": {"cell_angstrom": [10.5, 10.5, 29.0], "elements": "Si O O Si O O Si O O O O O O O O O O O Si Si O Si O O O O Si Si O O Si O O Si Si O Si O Si Si O O O O Si Si O O O O O O O Si Si O O O Si Si Si O O Si O O O Si O O O Si O Hf Hf O Hf O O O Hf O O Hf O O O O O O Hf Hf Hf O O O O Hf O Hf Hf O O Hf Hf O O Hf O Hf Hf O Hf O Hf O Hf O O O O O Hf O O Hf O O O Hf O O O O O O O O O O O Hf O Hf O Y O O Y Y O Y O O Tl Tl Y O O O Y O", "tags": "110110010111001001101111011001000100010100000111100100100011011010001010111222122112212221121211222211121221122221121111221122121121211221221112111111111111111111", "positions_angstrom": [[2.788, 9.892, 10.975], [3.417, 6.791, 9.57], [6.627, 9.704, 5.262], [9.92, 2.225, 11.695], [8.077, 5.99, 13.941], [6.718, 4.893, 7.456], [4.509, 2.993, 8.169], [5.881, 2.946, 9.046], [7.6, 8.615, 7.554], [9.613, 0.796, 12.244], [2.194, 5.734, 11.594], [9.6, 10.082, 16.349], [5.556, 5.339, 5.119], [1.045, 4.351, 5.78], [3.975, 9.959, 9.818], [8.348, 3.036, 8.119], [1.243, 9.675, 5.393], [7.592, 4.742, 9.975], [8.928, 5.674, 10.014], [0.204, 8.68, 6.169], [0.889, 7.523, 9.985], [8.058, 9.687, 16.05], [2.822, 8.35, 11.528], [8.755, 6.821, 8.905], [4.457, 6.346, 7.238], [9.379, 2.351, 10.133], [2.275, 7.036, 10.729], [7.862, 9.688, 6.339], [9.864, 2.401, 6.082], [10.244, 4.82, 9.645], [4.021, 10.445, 8.279], [7.293, 3.114, 5.671], [2.915, 6.08, 5.146], [0.152, 3.262, 9.569], [3.371, 5.82, 8.301], [4.822, 3.277, 6.59], [7.117, 3.914, 8.7], [7.006, 8.515, 10.18], [1.555, 5.878, 6.035], [9.073, 6.845, 12.974], [3.652, 4.265, 8.719], [3.831, 10.454, 5.158], [1.917, 5.953, 7.616], [3.85, 1.557, 8.368], [6.113, 4.17, 6.117], [5.927, 9.554, 14.028], [8.83, 8.392, 12.99], [8.959, 6.243, 11.484], [7.661, 8.171, 16.518], [1.891, 1.73, 6.011], [5.171, 9.845, 7.297], [5.587, 8.096, 14.601], [8.015, 0.734, 6.827], [0.844, 2.901, 6.516], [0.468, 6.338, 15.0], [9.223, 9.119, 5.661], [2.683, 10.059, 7.443], [0.941, 3.118, 8.129], [0.418, 8.956, 9.387], [8.086, 8.29, 9.054], [2.395, 0.167, 5.956], [0.92, 2.893, 11.048], [0.132, 6.495, 13.365], [8.362, 2.306, 6.648], [1.373, 10.064, 10.101], [4.749, 7.971, 5.239], [0.517, 7.113, 5.778], [4.431, 6.442, 5.624], [9.328, 9.243, 9.738], [0.293, 8.938, 7.776], [2.905, 0.342, 12.25], [5.069, 9.499, 5.698], [7.788, 2.75, 18.773], [8.785, 0.659, 18.413], [3.136, 1.194, 14.113], [3.694, 9.119, 22.062], [4.811, 7.37, 22.351], [6.176, 0.367, 23.823], [2.003, 10.494, 19.453], [3.692, 5.624, 22.062], [4.809, 0.369, 22.348], [7.559, 6.771, 18.93], [7.297, 0.262, 17.046], [7.475, 9.113, 23.451], [3.694, 2.121, 22.06], [3.873, 9.647, 17.733], [8.944, 5.616, 22.062], [6.22, 2.113, 21.864], [8.619, 0.363, 23.873], [7.372, 0.396, 19.792], [0.498, 9.034, 19.708], [2.226, 9.117, 23.455], [4.977, 5.645, 19.255], [3.37, 3.871, 23.874], [1.899, 6.999, 15.263], [5.219, 3.828, 20.142], [8.619, 3.862, 23.872], [4.809, 3.872, 22.348], [8.624, 7.365, 23.879], [7.471, 2.112, 23.449], [9.154, 7.142, 17.75], [2.192, 0.336, 15.667], [6.055, 9.601, 12.436], [2.223, 2.119, 23.45], [8.605, 4.081, 14.651], [0.927, 3.87, 23.824], [8.946, 9.113, 22.062], [3.608, 9.205, 19.6], [0.635, 8.152, 17.917], [10.063, 7.365, 22.354], [10.059, 3.864, 22.349], [0.974, 9.108, 21.871], [7.474, 5.614, 23.451], [4.77, 0.315, 20.254], [1.058, 2.019, 19.703], [3.375, 7.372, 23.881], [3.403, 1.103, 17.318], [9.559, 3.38, 12.829], [10.145, 0.457, 20.192], [5.262, 5.688, 17.357], [6.222, 9.111, 21.867], [6.182, 7.365, 23.825], [6.058, 1.968, 19.674], [8.706, 2.724, 16.116], [6.177, 3.868, 23.823], [2.223, 5.62, 23.454], [5.251, 1.779, 17.877], [0.97, 2.113, 21.866], [10.16, 7.237, 20.278], [1.17, 5.815, 19.742], [6.221, 5.615, 21.866], [10.292, 2.062, 18.134], [0.972, 5.613, 21.869], [0.276, 3.879, 20.171], [2.508, 2.43, 18.459], [3.37, 0.371, 23.873], [8.943, 2.112, 22.059], [4.985, 7.593, 20.074], [0.932, 7.364, 23.83], [0.928, 0.369, 23.824], [10.388, 5.476, 18.166], [9.156, 3.795, 17.763], [9.007, 9.11, 18.796], [10.06, 0.364, 22.349], [6.668, 3.793, 14.746], [6.505, 6.422, 15.691], [7.42, 10.118, 14.607], [4.006, 2.207, 15.743], [6.225, 1.921, 15.816], [1.216, 4.366, 12.839], [0.209, 4.729, 15.084], [1.05, 8.955, 16.029], [2.449, 2.916, 13.648], [9.936, 7.305, 15.766], [5.52, 7.174, 11.703], [2.994, 4.644, 16.434], [7.125, 8.644, 19.885], [2.191, 7.79, 19.936], [3.018, 5.384, 19.14], [5.028, 0.347, 14.495], [8.077, 9.833, 11.716], [8.302, 5.282, 16.61]]}, "structure_after_r2SCAN": {"cell_angstrom": [10.5, 10.5, 29.0], "elements": "Si O O Si O O Si O O O O O O O O O O O Si Si O Si O O O O Si Si O O Si O O Si Si O Si O Si Si O O O O Si Si O O O O O O O Si Si O O O Si Si Si O O Si O O O Si O O O Si O Hf Hf O Hf O O O Hf O O Hf O O O O O O Hf Hf Hf O O O O Hf O Hf Hf O O Hf Hf O O Hf O Hf Hf O Hf O Hf O Hf O O O O O Hf O O Hf O O O Hf O O O O O O O O O O O Hf O Hf O Y O O Y Y O Y O O Tl Tl Y O O O Y O", "tags": "110110010111001001101111011001000100010100000111100100100011011010001010111222122112212221121211222211121221122221121111221122121121211221221112111111111111111111", "positions_angstrom": [[2.83, 9.877, 10.991], [3.444, 6.828, 9.538], [6.627, 9.704, 5.262], [10.032, 2.204, 11.696], [8.296, 5.995, 13.98], [6.718, 4.893, 7.456], [4.509, 2.993, 8.169], [5.881, 2.949, 9.046], [7.6, 8.615, 7.554], [9.752, 0.768, 12.236], [2.28, 5.694, 11.52], [9.941, 10.012, 16.222], [5.556, 5.339, 5.119], [1.045, 4.351, 5.78], [3.991, 9.947, 9.811], [8.348, 3.036, 8.119], [1.243, 9.675, 5.393], [7.611, 4.74, 9.97], [8.953, 5.666, 10.009], [0.204, 8.68, 6.169], [0.918, 7.515, 9.986], [8.384, 9.66, 16.007], [2.852, 8.334, 11.541], [8.781, 6.811, 8.895], [4.457, 6.346, 7.238], [9.415, 2.362, 10.165], [2.316, 7.035, 10.713], [7.862, 9.688, 6.339], [9.864, 2.401, 6.082], [10.273, 4.815, 9.648], [4.021, 10.445, 8.279], [7.293, 3.114, 5.671], [2.915, 6.08, 5.146], [0.184, 3.26, 9.576], [3.371, 5.82, 8.301], [4.822, 3.277, 6.59], [7.117, 3.914, 8.7], [7.049, 8.494, 10.199], [1.555, 5.878, 6.035], [9.245, 6.826, 12.954], [3.652, 4.265, 8.719], [3.831, 10.454, 5.158], [1.917, 5.953, 7.616], [3.85, 1.557, 8.368], [6.113, 4.17, 6.117], [6.151, 9.512, 14.079], [9.047, 8.38, 12.941], [8.999, 6.219, 11.484], [7.982, 8.155, 16.5], [1.891, 1.73, 6.011], [5.171, 9.845, 7.297], [5.807, 8.076, 14.689], [8.015, 0.734, 6.827], [0.844, 2.901, 6.516], [0.741, 6.318, 14.898], [9.223, 9.119, 5.661], [2.683, 10.059, 7.443], [0.941, 3.118, 8.129], [0.45, 8.949, 9.388], [8.104, 8.277, 9.05], [2.395, 0.167, 5.956], [1.012, 2.861, 11.004], [0.31, 6.454, 13.285], [8.362, 2.306, 6.648], [1.405, 10.05, 10.12], [4.749, 7.971, 5.239], [0.517, 7.113, 5.778], [4.431, 6.442, 5.624], [9.356, 9.234, 9.721], [0.293, 8.938, 7.776], [3.022, 0.315, 12.267], [5.069, 9.499, 5.698], [8.076, 2.722, 18.775], [9.092, 0.648, 18.429], [3.403, 1.189, 14.124], [4.029, 9.088, 22.059], [5.147, 7.34, 22.348], [6.512, 0.337, 23.82], [2.332, 10.476, 19.443], [4.028, 5.594, 22.06], [5.145, 0.339, 22.345], [7.896, 6.759, 18.897], [7.662, 0.247, 17.018], [7.81, 9.083, 23.449], [4.029, 2.091, 22.058], [4.192, 9.598, 17.73], [9.28, 5.586, 22.06], [6.556, 2.083, 21.862], [8.954, 0.333, 23.871], [7.683, 0.364, 19.788], [0.826, 9.011, 19.684], [2.562, 9.087, 23.453], [5.264, 5.601, 19.274], [3.706, 3.841, 23.872], [2.18, 6.981, 15.09], [5.518, 3.783, 20.151], [8.954, 3.832, 23.87], [5.144, 3.842, 22.346], [8.959, 7.335, 23.877], [7.807, 2.082, 23.446], [9.486, 7.132, 17.716], [2.477, 0.326, 15.677], [6.207, 9.54, 12.482], [2.559, 2.089, 23.448], [8.854, 4.079, 14.684], [1.263, 3.84, 23.822], [9.281, 9.083, 22.059], [3.932, 9.174, 19.596], [0.966, 8.142, 17.88], [10.398, 7.335, 22.351], [10.394, 3.834, 22.346], [1.31, 9.078, 21.869], [7.81, 5.584, 23.449], [5.096, 0.279, 20.254], [1.373, 1.993, 19.694], [3.711, 7.342, 23.879], [3.699, 1.055, 17.317], [9.747, 3.349, 12.85], [10.47, 0.432, 20.185], [5.566, 5.615, 17.39], [6.558, 9.081, 21.865], [6.518, 7.335, 23.822], [6.359, 1.934, 19.671], [9.022, 2.719, 16.129], [6.513, 3.838, 23.82], [2.559, 5.59, 23.452], [5.555, 1.709, 17.878], [1.306, 2.083, 21.864], [10.486, 7.224, 20.269], [1.474, 5.788, 19.742], [6.557, 5.585, 21.864], [10.592, 2.053, 18.147], [1.307, 5.583, 21.866], [0.582, 3.851, 20.173], [2.812, 2.404, 18.438], [3.705, 0.341, 23.87], [9.279, 2.082, 22.056], [5.311, 7.561, 20.07], [1.268, 7.334, 23.827], [1.264, 0.339, 23.821], [10.698, 5.453, 18.163], [9.447, 3.779, 17.781], [9.341, 9.1, 18.761], [10.395, 0.334, 22.347], [6.937, 3.741, 14.762], [6.765, 6.416, 15.74], [7.665, 10.07, 14.591], [4.286, 2.204, 15.753], [6.506, 1.893, 15.833], [1.437, 4.286, 12.813], [0.503, 4.709, 15.018], [1.387, 8.902, 15.97], [2.735, 2.908, 13.629], [10.252, 7.26, 15.738], [5.592, 7.152, 11.756], [3.261, 4.587, 16.422], [7.456, 8.614, 19.879], [2.507, 7.767, 19.912], [3.316, 5.346, 19.156], [5.273, 0.317, 14.536], [8.202, 9.811, 11.719], [8.604, 5.259, 16.604]]}, "run_times": ["melt and quench of 2 cells with the learned potential PET-MAD, 64 runs (162 atoms): 1,993 to 5,493 s each on 4 vCPUs (AMD EPYC, Intel Xeon).", "r²SCAN relaxation, 126 runs (162 atoms): 98 to 1,571 s each on 16 vCPUs (AMD EPYC, Intel Xeon).", "HSE06 single point, 3 runs (162 atoms): 834 to 1,563 s each on 16 vCPUs (Intel Xeon)."]}